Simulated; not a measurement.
{"case": "C in place of As or P at the interface of In₀.₅Ga₀.₅P on GaAs(001)", "method": "The results below are calculated by density functional theory, and not measured. Each follows the name of its functional. The learned potential PET-MAD relaxed 72 starting structures. From its lowest and displacements of the best, r²SCAN in our DFT code (PAW, 500 eV, Gaussian smearing of 0.1 eV) relaxed 18 to 0.02 eV/Å on a shifted 3×3 k-mesh, and gave the listed sites' values on 7×7. The cell keeps the clean superlattice's size. HSE06, also in our DFT code, ran on the whole cell at r²SCAN's structures. Its value is its difference from r²SCAN on 2×2, added to r²SCAN's. Taking that on 2×2 with another shift instead moves the energies and shifts that are given by up to 0.03 eV. Band edges are the bulk crystal's in the same functional, placed in the cell by the potential at its atoms. For the lower density, only each region's lowest site, and any undistorted rival of a distorted one, were relaxed again by r²SCAN in a wider cell, with spin where they had it and values on 4×4. The meshes leave a change of under about 0.03 eV between the densities unresolved. A site has spin only where a moment is given. Nothing has spin–orbit coupling.", "check_against_measurements": "Eight partition energies, of B, P and As between Si or Ge and SiGe and of Be and Zn at junctions on GaAs and InP, were compared with values worked out from measured concentrations, after scaling to the measured alloy where that differed. r²SCAN had the preferred side right in all eight and missed them by 0.05 eV (root mean square), and HSE06 by 0.07 eV, against 0.12 eV for guessing no preference. Arsenic was tested only against Ge, and the values on Si are means over two ordered alloys, of which that with 25% Ge gave P no preference. No measurement tested the segregation energies to the interface itself, the shifts, the offsets, any interstitial, any other dopant or host, or any other sort of junction.", "numerical_checks": "In 13 cases at such junctions, r²SCAN single points in VASP came within 0.02 eV of our DFT code's for one segregation energy each and any shift, and a finer k-mesh moved those by up to 0.02 eV. A longer search found no lower site for that energy. In eight more, with Li, Na, Cu, Br, Tl, Pb, Sc and Cd, r²SCAN in VASP came within 0.03 eV.", "limits": "This is one ordered interface at 0 K, with one dopant atom in each cell. It has no steps, dislocations, vacancies, clusters or second phases, which can dominate a real sample, and nothing tests whether so much of the dopant would dissolve.", "interface": "Calculated figures here are r²SCAN's, unless another method is named. The cell is a coherent (001) superlattice of 30 Å of GaAs and 27 Å of In₀.₅Ga₀.₅P, in the zinc-blende structure, at r²SCAN's lattice constant of GaAs (a = 5.667 Å). The In₀.₅Ga₀.₅P is compressed by 0.2% in the plane. The In₀.₅Ga₀.₅P is an ordered stand-in for the random alloy, in which every P has two In and two Ga neighbours. Its cations have the CuAu order, along an axis in the interface's plane. At both interfaces the GaAs ends in As, which bonds to In and Ga. The atoms and the period were relaxed in r²SCAN from the ideal lattice's sites. No intermixed or stepped interface was tried, and there are no dislocations.", "definitions": "The segregation energy is that of the cell with C on the lowest site found at the interface, less that with it on the lowest found in one side's interior, both in place of As or P. It is negative where the dopant prefers the interface, which reaches from about 3.8 Å under the boundary to 2.9 Å over it. The boundary is the height at which GaAs, below, meets In₀.₅Ga₀.₅P. The energies in sites count from that lowest site at the interface. Every cell is neutral and has one dopant, so in an interior too the dopants form a sheet. Its carriers can pass to the other side, 1 to 2 nm away, so that reference isn't a bulk crystal's at a set Fermi level. The shift is the rise that the dopant gives to the bands of In₀.₅Ga₀.₅P against those of GaAs, from the electrostatic potential at each side's deep atoms, followed along its slope to the boundary. Only one of the cell's two interfaces is doped. An offset is the edge of In₀.₅Ga₀.₅P less that of GaAs. Sites that replace different atoms are compared at the chemical potentials that the crystals GaAs, GaP and InP set. It wasn't tried in place of Ga or In or as an interstitial, where it may lie lower.", "dopant_density_in_1e14_per_cm2": 1.56, "segregation_energy_eV": {"from the interior of GaAs": {"r2SCAN": -0.01, "HSE06": 0.02}, "from the interior of In₀.₅Ga₀.₅P": {"r2SCAN": -0.2, "HSE06": -0.25}}, "band_offset_shift_eV": {"r2SCAN": null, "HSE06": null}, "lowest_site_at_the_interface": {"relaxed_in": "r2SCAN", "place": "the first atomic layer of GaAs", "sort": "in place of As", "height_over_the_boundary_A": -0.8, "neighbours": "3 Ga at 2.03 to 2.04 Å and 1 In at 2.24 Å", "replaces_atom": 81}, "partition_energy_eV": {"inside In₀.₅Ga₀.₅P less inside GaAs": {"r2SCAN": 0.19, "HSE06": 0.27}}, "band_offsets_eV": {"r2SCAN": {"clean": {"valence": -0.23, "conduction": 0.2}}, "HSE06": {"clean": {"valence": -0.27, "conduction": 0.16}}}, "at_a_lower_density_in_r2SCAN": {"dopant_density_in_1e14_per_cm2": 0.78, "segregation_energy_eV": {"from the interior of GaAs": 0.0, "from the interior of In₀.₅Ga₀.₅P": -0.22}, "band_offset_shift_eV": null, "neighbours_at_the_interface": "3 Ga at 2.02 to 2.04 Å and 1 In at 2.23 Å"}, "sites": [{"relaxed_in": "r2SCAN", "place": "the interior of GaAs", "sort": "in place of As", "height_over_the_boundary_A": -14.9, "neighbours": "4 Ga at 2.05 Å", "replaces_atom": 41, "counts_as_the_interface": false, "energy_eV": {"r2SCAN": 0.01, "HSE06": -0.02}}, {"relaxed_in": "r2SCAN", "place": "the seventh atomic layer of GaAs", "sort": "in place of As", "height_over_the_boundary_A": -9.2, "neighbours": "4 Ga at 2.05 Å", "replaces_atom": 57, "counts_as_the_interface": false, "energy_eV": {"r2SCAN": 0.01}}, {"relaxed_in": "r2SCAN", "place": "the third atomic layer of GaAs", "sort": "in place of As", "height_over_the_boundary_A": -3.6, "neighbours": "4 Ga at 2.04 to 2.06 Å", "replaces_atom": 73, "counts_as_the_interface": true, "energy_eV": {"r2SCAN": 0.03, "HSE06": 0.0}, "band_offset_shift_eV": {"r2SCAN": null, "HSE06": null}}, {"relaxed_in": "r2SCAN", "place": "the first atomic layer of GaAs", "sort": "in place of As", "height_over_the_boundary_A": -0.8, "neighbours": "3 Ga at 2.03 to 2.04 Å and 1 In at 2.24 Å", "replaces_atom": 81, "counts_as_the_interface": true, "energy_eV": {"r2SCAN": 0.0, "HSE06": 0.0}, "band_offset_shift_eV": {"r2SCAN": null, "HSE06": null}}, {"relaxed_in": "r2SCAN", "place": "the second atomic layer of In₀.₅Ga₀.₅P", "sort": "in place of P", "height_over_the_boundary_A": 2.2, "neighbours": "2 Ga at 2.02 to 2.03 Å and 2 In at 2.22 to 2.24 Å", "replaces_atom": 89, "counts_as_the_interface": true, "energy_eV": {"r2SCAN": 0.06}, "band_offset_shift_eV": {"r2SCAN": null}}, {"relaxed_in": "r2SCAN", "place": "the interior of In₀.₅Ga₀.₅P", "sort": "in place of P", "height_over_the_boundary_A": 13.5, "neighbours": "2 Ga at 2.03 Å and 2 In at 2.23 Å", "replaces_atom": 121, "counts_as_the_interface": false, "energy_eV": {"r2SCAN": 0.2, "HSE06": 0.25}}], "change_in_an_electrons_potential_energy": {"about": "In r²SCAN, with the dopant on that lowest site: the median over the other atoms in slices of 4 Å, against the deep atoms of GaAs.", "height_over_the_boundary_A": [-29, -26, -22, -18, -13, -10, -6, -2, 2, 6, 10, 14, 18, 22, 26], "eV": [0.01, -0.01, -0.02, -0.02, 0.0, 0.04, 0.12, 0.36, 0.36, 0.22, 0.17, 0.13, 0.09, 0.05, 0.02]}, "why_null": ["For r²SCAN's shift, HSE06's shift, the lower density's shift and a shift in sites: the doped cell has a partly filled band or bent bands, so that the shift depends on where it's read."], "structures": {"about": "Cartesian positions in Å, both relaxed in r²SCAN. The doped one has the lowest site at the interface, and began from PET-MAD's relaxed structure. Atoms count from 1.", "cell": [[8.0147, 0.0, 0.0], [0.0, 8.0147, 0.0], [0.0, 0.0, 56.9266]], "boundary_z": 29.83, "clean": ["As 4.111 2.027 0.758", "As 0.104 6.034 0.758", "As 3.902 5.989 0.758", "As -0.105 1.981 0.758", "Ga 0.000 0.000 2.186", "Ga 4.007 4.008 2.186", "Ga 4.007 0.001 2.144", "Ga -0.001 4.008 2.144", "As 2.012 0.024 3.584", "As 6.020 4.031 3.584", "As 6.001 -0.023 3.584", "As 1.994 3.984 3.584", "Ga 2.003 2.004 5.021", "Ga 6.010 6.011 5.021", "Ga 2.003 6.011 4.979", "Ga 6.011 2.004 4.979", "As 4.016 2.007 6.417", "As 0.009 6.014 6.417", "As 3.998 6.009 6.417", "As -0.009 2.001 6.417", "Ga 0.000 0.000 7.835", "Ga 4.007 4.008 7.836", "Ga 4.007 0.000 7.831", "Ga -0.001 4.008 7.831", "As 2.004 0.003 9.249", "As 6.011 4.010 9.250", "As 6.010 -0.002 9.250", "As 2.002 4.005 9.250", "Ga 2.003 2.004 10.668", "Ga 6.010 6.011 10.668", "Ga 2.003 6.011 10.664", "Ga 6.011 2.004 10.664", "As 4.008 2.004 12.082", "As 0.001 6.011 12.082", "As 4.006 6.011 12.082", "As -0.001 2.004 12.082", "Ga 0.000 0.000 13.499", "Ga 4.007 4.007 13.499", "Ga 4.007 0.000 13.499", "Ga 0.000 4.007 13.499", "As 2.003 0.000 14.915", "As 6.010 4.007 14.915", "As 6.011 0.000 14.915", "As 2.004 4.007 14.915", "Ga 2.004 2.003 16.332", "Ga 6.011 6.011 16.332", "Ga 2.003 6.011 16.332", "Ga 6.011 2.004 16.332", "As 4.007 2.002 17.748", "As 0.000 6.009 17.748", "As 4.007 6.012 17.748", "As 0.000 2.004 17.748", "Ga 0.000 -0.001 19.162", "Ga 4.007 4.007 19.162", "Ga 4.007 0.000 19.167", "Ga 0.000 4.007 19.167", "As 2.001 -0.002 20.581", "As 6.008 4.006 20.581", "As 6.013 0.000 20.581", "As 2.006 4.008 20.581", "Ga 2.003 2.003 21.995", "Ga 6.011 6.011 21.995", "Ga 2.003 6.010 21.999", "Ga 6.010 2.003 22.000", "As 4.004 1.994 23.413", "As -0.003 6.001 23.413", "As 4.009 6.020 23.413", "As 0.002 2.012 23.414", "Ga -0.001 -0.001 24.809", "Ga 4.007 4.007 24.809", "Ga 4.006 0.000 24.851", "Ga -0.001 4.007 24.851", "As 1.979 -0.009 26.246", "As 5.987 3.998 26.246", "As 6.033 0.009 26.246", "As 2.026 4.016 26.246", "Ga 2.003 2.004 27.644", "Ga 6.010 6.011 27.644", "Ga 2.002 6.011 27.686", "Ga 6.010 2.003 27.686", "As 3.983 1.899 29.072", "As -0.024 5.906 29.072", "As 4.029 6.116 29.072", "As 0.022 2.108 29.071", "In -0.001 0.000 30.570", "In 4.006 4.007 30.571", "Ga 4.006 0.000 30.624", "Ga -0.001 4.007 30.624", "P 2.076 -0.110 32.015", "P 6.084 3.898 32.015", "P 5.936 0.110 32.015", "P 1.929 4.117 32.015", "In 2.003 2.004 33.413", "In 6.010 6.012 33.413", "Ga 2.002 6.011 33.458", "Ga 6.010 2.004 33.458", "P 4.082 1.916 34.856", "P 0.075 5.923 34.856", "P 3.931 6.100 34.856", "P -0.077 2.092 34.856", "In -0.001 0.000 36.274", "In 4.006 4.008 36.274", "Ga 4.006 0.000 36.279", "Ga -0.001 4.008 36.279", "P 2.088 -0.088 37.697", "P 6.095 3.919 37.697", "P 5.925 0.089 37.697", "P 1.918 4.096 37.697", "In 2.003 2.004 39.115", "In 6.010 6.011 39.115", "Ga 2.003 6.011 39.119", "Ga 6.010 2.004 39.119", "P 4.091 1.918 40.537", "P 0.084 5.926 40.537", "P 3.922 6.097 40.537", "P -0.086 2.090 40.537", "In -0.001 0.001 41.958", "In 4.007 4.008 41.958", "Ga 4.007 0.000 41.958", "Ga 0.000 4.008 41.958", "P 2.089 -0.085 43.378", "P 6.097 3.922 43.378", "P 5.924 0.086 43.378", "P 1.917 4.094 43.378", "In 2.003 2.004 44.798", "In 6.010 6.011 44.799", "Ga 2.003 6.012 44.799", "Ga 6.010 2.004 44.798", "P 4.093 1.919 46.219", "P 0.085 5.927 46.219", "P 3.921 6.096 46.219", "P -0.087 2.089 46.219", "In 0.000 0.001 47.642", "In 4.007 4.008 47.642", "Ga 4.007 0.000 47.637", "Ga 0.000 4.008 47.637", "P 2.092 -0.084 49.060", "P 6.099 3.923 49.060", "P 5.922 0.085 49.060", "P 1.915 4.093 49.060", "In 2.003 2.004 50.482", "In 6.010 6.011 50.482", "Ga 2.003 6.012 50.477", "Ga 6.010 2.004 50.477", "P 4.095 1.928 51.900", "P 0.088 5.936 51.900", "P 3.918 6.087 51.900", "P -0.089 2.080 51.900", "In -0.001 0.000 53.343", "In 4.007 4.008 53.343", "Ga 4.007 0.000 53.299", "Ga 0.000 4.008 53.299", "P 2.113 -0.073 54.741", "P 6.120 3.934 54.742", "P 5.901 0.074 54.741", "P 1.894 4.081 54.742", "In 2.003 2.004 56.186", "In 6.010 6.012 56.186", "Ga 2.003 6.011 56.133", "Ga 6.010 2.004 56.133"], "doped": ["As 4.126 2.051 0.667", "As 0.119 6.058 0.667", "As 3.918 6.012 0.667", "As -0.090 2.005 0.667", "Ga 0.014 0.024 2.101", "Ga 4.022 4.031 2.101", "Ga 4.022 0.024 2.059", "Ga 0.014 4.031 2.060", "As 2.027 0.045 3.508", "As 6.034 4.052 3.508", "As 6.016 -0.001 3.508", "As 2.009 4.006 3.508", "Ga 2.018 2.025 4.952", "Ga 6.025 6.033 4.951", "Ga 2.018 6.032 4.910", "Ga 6.025 2.025 4.910", "As 4.030 2.026 6.357", "As 0.023 6.033 6.356", "As 4.012 6.028 6.356", "As 0.005 2.021 6.356", "Ga 0.014 0.019 7.781", "Ga 4.021 4.027 7.782", "Ga 4.021 0.019 7.778", "Ga 0.014 4.027 7.777", "As 2.018 0.020 9.205", "As 6.026 4.028 9.205", "As 6.024 0.014 9.205", "As 2.016 4.022 9.205", "Ga 2.017 2.021 10.630", "Ga 6.025 6.028 10.631", "Ga 2.016 6.028 10.627", "Ga 6.025 2.021 10.625", "As 4.022 2.019 12.052", "As 0.014 6.026 12.056", "As 4.020 6.026 12.053", "As 0.012 2.019 12.053", "Ga 0.013 0.016 13.479", "Ga 4.020 4.021 13.476", "Ga 4.020 0.015 13.476", "Ga 0.013 4.020 13.479", "As 2.018 0.015 14.902", "As 6.022 4.019 14.902", "As 6.022 0.014 14.902", "As 2.018 4.018 14.902", "Ga 2.020 2.016 16.331", "Ga 6.022 6.023 16.324", "Ga 2.017 6.023 16.324", "Ga 6.019 2.016 16.330", "As 4.019 2.012 17.764", "As 0.012 6.021 17.744", "As 4.020 6.022 17.749", "As 0.012 2.015 17.747", "Ga 0.011 0.009 19.168", "Ga 4.019 4.025 19.183", "Ga 4.019 0.001 19.188", "Ga 0.011 4.019 19.171", "As 2.005 -0.002 20.599", "As 6.029 4.021 20.599", "As 6.033 -0.001 20.600", "As 2.009 4.023 20.598", "Ga 2.013 2.010 22.010", "Ga 6.047 6.016 22.044", "Ga 1.991 6.016 22.046", "Ga 6.023 2.010 22.015", "As 4.015 2.002 23.416", "As 0.010 6.005 23.515", "As 4.020 6.023 23.418", "As 0.013 2.017 23.428", "Ga 0.015 0.052 24.896", "Ga 4.018 4.017 24.827", "Ga 4.019 0.000 24.860", "Ga 0.015 3.960 24.941", "As 2.032 0.047 26.285", "As 5.967 3.939 26.287", "As 6.009 0.060 26.280", "As 2.073 3.953 26.294", "Ga 2.330 1.985 27.842", "Ga 5.993 6.010 27.596", "Ga 2.043 6.011 27.635", "Ga 5.713 1.986 27.863", "C 4.007 1.912 28.989", "As -0.010 5.931 28.985", "As 4.040 6.128 29.031", "As 0.032 2.131 28.930", "In 0.016 0.056 30.466", "In 4.020 3.766 30.244", "Ga 4.024 0.310 30.254", "Ga 0.017 3.993 30.508", "P 2.158 -0.028 31.791", "P 6.050 3.912 31.812", "P 5.893 0.187 31.800", "P 1.998 4.126 31.804", "In 2.017 2.042 33.236", "In 5.981 6.059 33.158", "Ga 2.067 6.060 33.205", "Ga 6.026 2.044 33.273", "P 4.099 1.954 34.685", "P 0.090 5.964 34.586", "P 3.948 6.143 34.670", "P -0.064 2.131 34.675", "In 0.016 0.014 36.057", "In 4.024 4.052 36.087", "Ga 4.024 0.039 36.096", "Ga 0.016 4.069 36.060", "P 2.096 -0.055 37.508", "P 6.120 3.968 37.506", "P 5.952 0.121 37.509", "P 1.927 4.145 37.505", "In 2.012 2.045 38.919", "In 6.029 6.051 38.937", "Ga 2.017 6.051 38.940", "Ga 6.035 2.045 38.927", "P 4.107 1.956 40.349", "P 0.100 5.963 40.369", "P 3.938 6.135 40.364", "P -0.068 2.129 40.363", "In 0.016 0.040 41.789", "In 4.023 4.041 41.783", "Ga 4.023 0.041 41.783", "Ga 0.016 4.044 41.791", "P 2.106 -0.048 43.216", "P 6.110 3.956 43.216", "P 5.940 0.124 43.215", "P 1.936 4.128 43.217", "In 2.020 2.039 44.643", "In 6.025 6.047 44.639", "Ga 2.020 6.047 44.641", "Ga 6.026 2.039 44.643", "P 4.108 1.953 46.073", "P 0.100 5.960 46.069", "P 3.937 6.130 46.071", "P -0.071 2.122 46.071", "In 0.015 0.033 47.498", "In 4.023 4.041 47.499", "Ga 4.023 0.033 47.496", "Ga 0.015 4.041 47.494", "P 2.106 -0.054 48.926", "P 6.114 3.954 48.926", "P 5.939 0.116 48.926", "P 1.931 4.124 48.925", "In 2.018 2.035 50.352", "In 6.026 6.042 50.353", "Ga 2.018 6.042 50.349", "Ga 6.026 2.035 50.349", "P 4.110 1.957 51.780", "P 0.103 5.964 51.781", "P 3.934 6.116 51.780", "P -0.073 2.108 51.780", "In 0.015 0.029 53.228", "In 4.022 4.036 53.228", "Ga 4.022 0.028 53.184", "Ga 0.015 4.036 53.185", "P 2.128 -0.047 54.636", "P 6.135 3.960 54.636", "P 5.917 0.100 54.636", "P 1.910 4.108 54.636", "In 2.018 2.030 56.085", "In 6.025 6.037 56.085", "Ga 2.018 6.037 56.032", "Ga 6.026 2.030 56.033"]}, "run_times": ["r²SCAN relaxation in our DFT code, 19 runs (160 atoms): 186 to 1,069 s each on 16 vCPUs (AMD EPYC).", "search of the dopant's sites with the learned potential PET-MAD (160 atoms): 138 s on 16 vCPUs (Intel Xeon).", "r²SCAN single point in our DFT code, 12 runs (2 to 160 atoms): 5 to 181 s each on 16 vCPUs (AMD EPYC).", "r²SCAN single point in our DFT code, 13 runs (160 atoms): 148 to 487 s each on 32 vCPUs (AMD EPYC).", "HSE06 single point in our DFT code, 10 runs (160 atoms): 152 to 208 s each on 32 vCPUs (AMD EPYC).", "HSE06 single point in our DFT code, 2 runs (2 atoms): 9 s each on 16 vCPUs (AMD EPYC).", "HSE06 single point in our DFT code, 3 runs (160 atoms): 10,832 to 13,020 s each on 60 vCPUs (Intel Xeon).", "r²SCAN relaxation in our DFT code, 4 runs (320 atoms): 185 to 577 s each on 32 vCPUs (AMD EPYC).", "r²SCAN single point in our DFT code, 4 runs (320 atoms): 557 to 1,323 s each on 60 vCPUs (AMD EPYC, Intel Xeon).", "r²SCAN band edges of a bulk crystal in our DFT code, 4 runs (2 to 8 atoms): 2 to 15 s each on 16 vCPUs (AMD EPYC).", "HSE06 band edges of a bulk crystal in our DFT code, 2 runs (2 to 8 atoms): 8 to 30 s each on 16 vCPUs (AMD EPYC)."]}